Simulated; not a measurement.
{"fragment": "Ti(N(CH3)2)Cp(NH)", "formula": "TiC7H12N2", "abbreviations": {"Cp": "cyclopentadienyl, C5H5"}, "face": "TiN(100)", "about": "Part of a network of reactions for the thermal atomic layer deposition of TiN on itself. The slab was cut from the crystal at rev-vdW-DF2's lattice (a = 4.230 Å), and is 6.4 Å thick, with its lowest 50% of atoms held and N and Ti outermost. In rev-vdW-DF2 it had the lowest surface energy of 6 endings with the film's own formula, of 6 low-index faces that aren't polar, each in its smallest cell. In rev-vdW-DF2's tests of this slab with Cl, CO and an adatom, a finer k-mesh than the energies' moved an energy of adsorption by up to 0.03 eV (1.4%), a wider cell (where the site was the same) by 0.010 eV (0.5%), and more held layers by 0.12 eV (6.2%), where the percentages are of those energies' mean size. Its low work function can bring the program's warning of density in the vacuum, but 7.5 Å more vacuum moved the energies of NH₃, NH₂ and Br by under 0.001 eV (0.1% of their binding). Vibrations are taken on a rigid slab, so by the reduced mass the stretch of a bond to one of its N, other than H's, can be a quarter or more too low.", "method": "Plane-wave PAW DFT. rev-vdW-DF2 made the structures and vibrations, from starts that learned potentials proposed, and r²SCAN+rVV10, optB88-vdW and RPBE are single points on those structures. optB88-vdW is close kin to rev-vdW-DF2, so their agreement shows little, and RPBE has no dispersion, so it binds large fragments too weakly. A star marks what is adsorbed. Each fragment is alone in its cell on a clean face, where a film that grows is crowded and rough. Energies are electronic, with no zero-point energy unless they say so. The slab is Ti60N60, with its lowest 60 atoms held, in a cell of 1.34 nm² by 25 Å, with a dipole correction. Its k-mesh is 2×2 shifted for structures and 2×2 shifted for energies, which are extrapolated from a Gaussian smearing of 0.2 eV. Each energy had a search for lower electronic states. rev-vdW-DF2's also tested for a magnet, and the other methods have spin only where it found one. Free molecules and solids were relaxed in rev-vdW-DF2 too, in cells and meshes of their own, and each method has one cutoff for them and the slab. Atoms count as bonded within 1.22 times the sum of their covalent radii plus 0.1 Å, and hollows of different stacking aren't told apart. Wavenumbers are with the slab held still, so by the reduced mass the stretch of a bond to one of its atoms is too low, by up to about half where that atom is much the lighter.", "search": "The learned potential PET-MAD relaxed 112 starts, which were made by docking it at random sites. It then tried 96 changes to the lowest. Another learned potential relaxed 144 more starts. DFT relaxed 2 of the proposed structures.", "known_errors": ["Against 9 binding energies of H, O and small molecules on Ru, Rh and Ir, derived from measurements, the mean absolute error was 0.33 eV (29% of the mean size) in rev-vdW-DF2, 0.49 (43%) in r²SCAN+rVV10, 0.33 (29%) in optB88-vdW and 0.29 (25%) in RPBE. In rev-vdW-DF2, all of them were too strong. RPBE's error is mostly that of NH₃ and two alkanes, which it binds too weakly or not at all. In rev-vdW-DF2, 7 differences between them of over 0.2 eV (0.61 on average) were 25% off, and 100% had the right sign. So rev-vdW-DF2 missed our pass mark (0.2 eV and 25%, with differences under 50% off and 85% right in sign). Trends between faces are barely tested. No measured case had a halogen, a precursor or a large ligand, or was on Mo or a compound.", "In all 26 whole reactions that were checked against tabulated enthalpies (of metal halides, carbonyls and RuO₄), all four methods put the way from the gaseous precursor to the film too far uphill, by a mean 1.6 to 1.9 eV a molecule (47% to 57% of the mean size). Their spread doesn't show this error, and how it's shared among the steps is unknown.", "A random 75 early fragments were searched again, about three times as hard and from another seed. In rev-vdW-DF2 that found a state over 0.1 eV lower (3% of a mean formation energy) in 6 of them, by at most 0.8 eV. The larger ones among them had had about 50 to 65 starts on PET-MAD, where later ones have 112."], "first_starts_that_became_something_else_on_PET-MAD": {"TiH(cyclo[CCCHCHCH])(N(CH3)2)(NH)* + H*": 1}, "formation_energy_eV": {"reaction": "Ti(solid) + 7 CH4(g) + 2 NH3(g) → Ti(N(CH3)2)Cp(NH)* + 11 H2(g)", "rev-vdW-DF2": 3.53, "r²SCAN+rVV10": 4.03, "optB88-vdW": 3.13, "RPBE": 6.77, "range": "3.64 eV, 83% of their mean size (0.90 eV without RPBE)", "signs": "agree"}, "in_rev-vdW-DF2": {"bonded": "Ti to 1 N and 4 Ti; N to 1 Ti (×2)", "bonds_to_the_slab_Å": {"Ti1–N(s)": [2.03], "Ti1–Ti(s)": [2.83, 2.95, 3.23, 3.29], "N6–Ti(s)": [2.23], "N21–Ti(s)": [2.01]}, "own_bonds_Å": {"Ti1–N6": 2.11, "C2–N6": 1.46, "N6–C7": 1.47, "Ti1–C11": 2.37, "Ti1–C13": 2.39, "C11–C13": 1.42, "Ti1–C15": 2.42, "C13–C15": 1.42, "Ti1–C17": 2.43, "C15–C17": 1.42, "Ti1–C19": 2.39, "C11–C19": 1.43, "C17–C19": 1.42, "Ti1–N21": 1.85}, "bader_charge_e": -0.38, "bader_charges_e": {"Ti1": 1.72, "C2": 0.32, "N6": -1.14, "C7": 0.3, "C11": -0.21, "C13": -0.11, "C15": -0.13, "C17": -0.13, "C19": -0.19, "N21": -1.26}, "work_function_eV": {"clean": 3.18, "with_it": 3.09}, "d_band_centre_of_the_bonded_atoms_when_clean_eV": 0.79, "largest_move_of_a_slab_atom_Å": 0.23, "wavenumbers_cm-1": "56 72 87 103 114 169 173 194 220 243 265 266 291 304 339 353 375 423 454 499 518 602 603 650 694 772 775 796 826 828 878 883 916 983 997 1019 1040 1051 1060 1101 1109 1116 1200 1234 1346 1358 1364 1389 1414 1418 1422 1430 1438 1455 2789 2821 2882 2884 3019 3042 3078 3106 3129 3148 3157 3408", "structure_Å": "Ti1 0.00 0.00 2.13; C2 1.61 -2.62 2.77; H3 2.47 -3.24 2.41; H4 0.68 -3.12 2.46; H5 1.67 -2.62 3.87; N6 1.69 -1.26 2.23; C7 2.90 -0.65 2.80; H8 3.02 0.38 2.43; H9 2.83 -0.61 3.91; H10 3.80 -1.25 2.56; C11 -2.24 0.28 2.84; H12 -3.05 0.67 2.23; C13 -1.44 1.04 3.74; H14 -1.44 2.12 3.82; C15 -0.62 0.14 4.47; H16 0.13 0.42 5.21; C17 -0.92 -1.18 4.04; H18 -0.47 -2.09 4.41; C19 -1.92 -1.11 3.04; H20 -2.41 -1.95 2.55; N21 0.85 1.64 2.08; H22 0.96 2.44 2.72; Ti(s) -1.34 -1.98 -0.12; Ti(s) 1.63 -1.23 0.00; Ti(s) -2.09 1.01 -0.11; Ti(s) 0.89 1.73 0.07; N(s) -0.23 -0.12 0.12"}, "run_times": ["a search for a fragment's poses with the learned potential PET-MAD (142 atoms): 747 s on 16 vCPUs (Intel Xeon).", "relaxations with a learned potential, and not DFT (142 atoms): 32 s on one shared H100.", "rev-vdW-DF2 relaxation of a slab, 3 runs (120 to 142 atoms): 53 to 1,425 s each on 16 vCPUs (AMD EPYC, Intel Xeon).", "rev-vdW-DF2 single point on a slab, with a search for lower electronic states, 3 runs (120 to 142 atoms): 85 to 949 s each on 16 vCPUs (AMD EPYC, Intel Xeon).", "r²SCAN+rVV10 single point on a slab, with a search for lower electronic states, 2 runs (120 to 142 atoms): 297 to 629 s each on 16 vCPUs (Intel Xeon).", "optB88-vdW single point on a slab, with a search for lower electronic states, 2 runs (120 to 142 atoms): 63 to 77 s each on 16 vCPUs (AMD EPYC).", "RPBE single point on a slab, with a search for lower electronic states, 2 runs (120 to 142 atoms): 45 to 53 s each on 16 vCPUs (AMD EPYC, Intel Xeon).", "rev-vdW-DF2 force constants of an adsorbate by finite differences in the DFT code, 4 runs (142 atoms): 711 to 2,453 s each on 16 vCPUs (AMD EPYC, Intel Xeon)."]}